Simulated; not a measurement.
{"formula": "RbPbBr3", "space_group": "Pnma", "property": "Bader charges", "method": {"name": "r²SCAN+rVV10, with Bader's analysis of the density", "program": "our DFT code", "known_error": "In our tests on over 100 crystals, our DFT code's and VASP's mean charges of an element differed by 0.01 e in the median, and by about 0.3 e at most, in perchlorates, where our DFT code's match a calculation with all the electrons."}, "notes": ["A Bader charge is not an oxidation state: in a salt it's usually smaller, and in an alloy it also counts how the atoms share the space.", "Our own script averages the atoms' charges, and gives any maximum of the density on a bond between two like atoms of a non-metal or metalloid to those atoms.", "The values leave out spin–orbit coupling.", "The remaining notes are on the crystal's structure and ground state.", "Without spin–orbit coupling, the gap in r²SCAN+rVV10 of a halide of Tl or Pb is typically about 10% too narrow.", "With spin–orbit coupling a gap in r²SCAN+rVV10 is usually too narrow, so it needn't be nearer the real one than the gap without."], "structure": {"cell": {"a": 9.334, "b": 4.562, "c": 16.263}, "sites": [["Rb", "4c", 0.0933, 0.25, 0.1744], ["Pb", "4c", 0.3312, 0.25, 0.9389], ["Br", "4c", 0.1853, 0.25, 0.7845], ["Br", "4c", 0.343, 0.25, 0.5097], ["Br", "4c", 0.4725, 0.25, 0.1178]], "relaxed_in": "r²SCAN+rVV10", "starting_structure": "a calculated one from the Open Quantum Materials Database"}, "values": {"mean_charges_e": {"Rb": 0.85, "Pb": 1.18, "Br": -0.68}, "mean_basin_volumes_Å3": {"Rb": 28.5, "Pb": 25.4, "Br": 39.8}}, "ground_state": {"method": "r²SCAN+rVV10", "program": "our DFT code", "energy_above_hull_meV_per_atom": 2, "magnetic_order": "none"}, "run_times": {"this_property": ["Our DFT code, r²SCAN+rVV10 single point with Bader charges (20 atoms, 60 k-points): 23 s on 16 vCPUs (Intel Xeon)."]}}